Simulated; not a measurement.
{"material": "amorphous Si₉₄Ti₆ oxide", "family": "silicate glasses and oxynitrides", "design": {"base": "Si", "second": "Ti", "second_percent": 6, "third": null, "third_percent": 0, "fourth": null, "fourth_percent": 0, "nitrogen": 0}, "nominal_atomic_percent": {"O": 66.67, "Si": 31.33, "Ti": 2.0}, "method": "One cell of this glass, which learned potentials quenched from the melt and DFT then relaxed. One cell's values scatter about the glass's. Springs kept the hot anions from pairing. So fast a quench leaves more disorder than a real glass has, and the composition may really crystallise or unmix. VASP then calculated the cells in r²SCAN+rVV10 at one k-point, without spin. A cell counts as relaxed if no force is over 0.15 eV/Å. A learned potential proposes how the ions follow a strain or a field, and directions in which it slides are pinned. That can leave one cell's modulus a fifth too high. The moduli are Voigt's averages, an upper bound. Neighbours are counted within 1.32 times the cation's usual distance to its three nearest anions, and their means are over the cations. The mean bond length averages each kind of bond's median. The formation energy is from the elements' crystals and molecules, whose runs had their own cutoff and k-meshes, with no correction. The electrons' responses are plain r²SCAN's. The spectrum is of independent electrons on a finer mesh, with the empty bands raised by HSE06's shift. Tauc's line is fitted where α is 30,000 to 100,000 per cm, and no gap is given where it ends well below the cells' lowest transitions. The index is at 633 nm, from ε∞ in a finite field, with that spectrum's dispersion.", "check_against_measurements": {"summary": "Against measurements on dense films and bulk glasses of oxides and oxynitrides, this method's mean error, and its root-mean-square error in a change, were: density 1% low and 5% (45 cases); Young's modulus 18% low and 21% (29 cases); index 1% high and 3% (34 cases); dielectric constant κ 3% low and 37% (76 cases); Tauc gap 13% low and 23% (31 cases, and 1 with no value). Over amorphous materials of all sorts, they were 1% high and 2% for 50 bond lengths, and 1% high and 13% for 53 coordination numbers. No formation energy or thermal conductivity was compared.", "properties": {"density": {"bar": "met", "least_change_taken_as_resolved": "12%"}, "Young's modulus": {"bar": "missed, with an error in a change of 21% (23% among films), against a bar of 11% and 64% for predicting no change", "least_change_taken_as_resolved": "26%"}, "refractive index": {"bar": "missed, with an error in a change of 4.1% among films, against a bar of 3.5% and 19% for predicting no change", "least_change_taken_as_resolved": "7%"}, "dielectric constant κ": {"bar": "missed, with an error in a change of 37% (45% among films), against a bar of 15% and 90% for predicting no change", "least_change_taken_as_resolved": "45%"}, "Tauc gap": {"bar": "missed, with an error in a change of 23%, against a bar of 9% and 39% for predicting no change", "least_change_taken_as_resolved": "26%"}, "mean bond length": {"bar": "missed, with an error in a change of 2.7% among films, against a bar of 2% and 22% for predicting no change", "least_change_taken_as_resolved": "4%"}, "mean coordination number": {"bar": "missed, with an error in a change of 13% (15% among films), against a bar of 10% and 69% for predicting no change", "least_change_taken_as_resolved": "17%"}}}, "atoms_in_the_cell": {"O": 66, "Si": 31, "Ti": 2}, "density_g_per_cm3": 2.199, "youngs_modulus_gpa": 65.814, "mean_coordination": 4.061, "mean_bond_length_angstrom": 1.631, "formation_energy_ev_per_atom": -2.991, "bulk_modulus_gpa": 44.828, "shear_modulus_gpa": 26.214, "failures": [], "structure_from_the_learned_potential": {"cubic_cell_side_angstrom": 11.54, "positions_angstrom": {"O": [[5.923, 2.192, 3.217], [9.533, 0.854, 5.862], [5.758, 9.623, 0.163], [5.118, 4.383, 10.384], [0.504, 3.603, 4.519], [6.031, 7.141, 3.622], [2.675, 8.191, 8.332], [7.651, 2.344, 4.908], [10.887, 0.352, 8.006], [0.374, 9.456, 3.25], [10.185, 5.271, 1.019], [7.411, 8.794, 5.162], [4.92, 2.764, 5.312], [6.606, 4.522, 3.474], [8.072, 6.295, 5.017], [1.296, 7.798, 1.357], [2.353, 10.067, 4.812], [5.589, 3.058, 8.029], [3.824, 1.999, 10.095], [9.784, 7.925, 6.177], [10.657, 7.236, 2.701], [6.219, 0.177, 1.576], [7.756, 2.218, 1.187], [11.373, 10.497, 5.664], [2.581, 2.037, 4.423], [0.425, 4.189, 11.008], [0.557, 1.424, 5.957], [2.255, 3.981, 9.233], [7.636, 7.381, 7.455], [0.768, 8.073, 5.467], [3.43, 8.377, 11.478], [4.094, 10.077, 9.567], [0.354, 1.177, 3.345], [8.314, 10.395, 0.571], [7.28, 2.223, 10.089], [6.576, 6.661, 9.895], [5.372, 8.331, 8.273], [4.343, 0.224, 5.105], [2.329, 6.045, 11.087], [9.8, 3.499, 5.919], [11.091, 2.872, 1.596], [7.407, 4.528, 11.516], [0.23, 7.219, 7.879], [6.486, 4.367, 5.862], [3.719, 4.285, 7.02], [9.585, 3.147, 11.039], [8.114, 2.252, 7.54], [10.386, 10.804, 10.401], [3.461, 11.027, 0.26], [1.416, 1.201, 0.889], [5.479, 5.83, 7.711], [11.192, 5.705, 5.837], [3.189, 1.698, 7.021], [10.464, 0.302, 1.276], [2.945, 3.682, 0.213], [3.93, 9.976, 6.901], [0.984, 8.07, 10.334], [1.282, 0.255, 9.869], [10.0, 4.851, 3.615], [0.487, 9.729, 8.491], [8.2, 6.306, 2.416], [4.89, 9.32, 4.465], [6.855, 9.428, 2.613], [7.46, 4.474, 8.947], [10.646, 9.234, 0.96], [5.203, 2.443, 0.749]], "Si": [[0.047, 1.351, 1.774], [5.347, 4.415, 6.948], [6.289, 1.767, 1.759], [0.988, 2.074, 4.546], [7.157, 2.914, 8.614], [4.366, 3.162, 11.168], [3.762, 1.677, 5.455], [10.972, 0.349, 6.379], [6.324, 3.225, 4.493], [1.105, 8.266, 8.737], [10.733, 4.426, 4.983], [0.827, 9.548, 4.804], [8.758, 2.266, 6.035], [9.925, 10.573, 0.416], [11.237, 7.223, 6.337], [4.241, 9.742, 11.156], [11.517, 8.437, 2.063], [8.215, 7.605, 5.952], [7.189, 5.999, 3.662], [6.317, 7.053, 8.309], [6.296, 8.709, 3.958], [6.821, 10.274, 1.233], [11.494, 11.053, 9.237], [3.879, 10.243, 5.311], [2.02, 7.576, 11.473], [1.964, 4.52, 10.735], [8.014, 3.007, 11.358], [10.709, 3.883, 0.406], [3.995, 9.133, 8.25], [6.615, 5.086, 10.226], [9.761, 5.921, 2.437]], "Ti": [[3.477, 2.987, 8.244], [2.491, 0.798, 11.065]]}}, "structure_relaxed_by_dft": {"cubic_cell_side_angstrom": 11.516, "positions_angstrom": {"O": [[5.898, 2.177, 3.193], [9.526, 0.854, 5.859], [5.684, 9.644, 0.109], [5.117, 4.411, 10.397], [0.523, 3.627, 4.557], [5.983, 7.087, 3.603], [2.691, 8.103, 8.303], [7.63, 2.337, 4.9], [10.872, 0.282, 8.004], [0.352, 9.483, 3.195], [10.182, 5.275, 1.02], [7.347, 8.775, 5.116], [4.907, 2.746, 5.286], [6.607, 4.488, 3.434], [8.047, 6.283, 4.988], [1.28, 7.74, 1.364], [2.339, 10.089, 4.732], [5.584, 3.077, 8.011], [3.934, 1.981, 9.958], [9.747, 7.973, 6.077], [10.61, 7.247, 2.718], [6.243, 0.15, 1.59], [7.775, 2.211, 1.195], [11.378, 10.482, 5.659], [2.561, 2.003, 4.407], [0.461, 4.148, 11.045], [0.566, 1.451, 6.018], [2.274, 3.971, 9.233], [7.636, 7.37, 7.42], [0.769, 8.066, 5.377], [3.355, 8.407, 11.425], [4.029, 10.069, 9.491], [0.261, 1.186, 3.434], [8.276, 10.325, 0.512], [7.262, 2.231, 10.076], [6.587, 6.68, 9.877], [5.383, 8.347, 8.233], [4.367, 0.208, 5.068], [2.463, 5.906, 11.259], [9.773, 3.506, 5.91], [11.004, 2.85, 1.632], [7.412, 4.53, 11.507], [0.162, 7.355, 7.821], [6.437, 4.382, 5.818], [3.708, 4.261, 7.003], [9.581, 3.153, 11.0], [8.102, 2.258, 7.529], [10.409, 10.866, 10.434], [3.405, 11.097, 0.188], [1.338, 1.135, 0.999], [5.469, 5.837, 7.706], [11.143, 5.728, 5.849], [3.201, 1.646, 6.988], [10.353, 0.267, 1.381], [2.925, 3.407, 0.163], [3.881, 9.907, 6.827], [0.988, 7.753, 10.289], [1.263, 0.517, 9.882], [9.984, 4.852, 3.611], [0.707, 9.774, 8.733], [8.174, 6.295, 2.39], [4.841, 9.281, 4.383], [6.814, 9.336, 2.537], [7.455, 4.483, 8.939], [10.627, 9.194, 0.914], [5.242, 2.38, 0.699]], "Si": [[11.478, 1.325, 1.857], [5.328, 4.427, 6.938], [6.308, 1.738, 1.753], [0.972, 2.085, 4.588], [7.146, 2.923, 8.598], [4.435, 3.098, 11.076], [3.763, 1.652, 5.421], [10.962, 0.348, 6.387], [6.303, 3.211, 4.471], [1.135, 8.225, 8.757], [10.709, 4.444, 4.989], [0.823, 9.554, 4.743], [8.743, 2.263, 6.024], [9.887, 10.547, 0.433], [11.195, 7.271, 6.274], [4.16, 9.778, 11.085], [11.483, 8.419, 2.042], [8.182, 7.607, 5.905], [7.165, 5.971, 3.634], [6.317, 7.063, 8.289], [6.248, 8.663, 3.899], [6.785, 10.219, 1.18], [0.021, 11.112, 9.295], [3.861, 10.215, 5.247], [2.038, 7.459, 11.482], [1.999, 4.44, 10.758], [8.013, 3.006, 11.339], [10.688, 3.87, 0.43], [3.974, 9.097, 8.195], [6.622, 5.106, 10.223], [9.738, 5.921, 2.433]], "Ti": [[3.454, 2.945, 8.208], [2.453, 0.986, 11.129]]}}, "run_times": ["melt and quench on the learned potential PET-MAD-S 1.6 (with VASP's single points, to correct its pressure), 6 runs (99 atoms): 4,328 to 8,093 s each on 4 vCPUs (AMD EPYC).", "r²SCAN+rVV10 relaxation in VASP, 6 runs (99 atoms): 255 to 745 s each on 16 vCPUs (AMD EPYC, Intel Xeon).", "r²SCAN response to a field in VASP, 4 runs (99 atoms): 1,248 to 1,604 s each on 16 vCPUs (AMD EPYC).", "r²SCAN+rVV10 force constants in VASP, 4 runs (99 atoms): 479 to 1,087 s each on 16 vCPUs (AMD EPYC, Intel Xeon).", "r²SCAN+rVV10 elastic constants in VASP, 6 runs (99 atoms): 635 to 1,236 s each on 16 vCPUs (AMD EPYC, Intel Xeon).", "HSE06 levels in VASP, 4 runs (99 atoms): 116 to 211 s each on 16 vCPUs (AMD EPYC, Intel Xeon).", "r²SCAN optical spectrum in VASP, 4 runs (99 atoms): 381 to 643 s each on 16 vCPUs (AMD EPYC, Intel Xeon).", "r²SCAN response to a field in VASP (again, by damped steps, as the Born charges had missed their sum rule), 3 runs (99 atoms): 1,603 to 2,859 s each on 16 vCPUs (AMD EPYC)."]}